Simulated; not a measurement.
{"material": "amorphous Ta₀.₆Si₀.₄O₁.₆₇N₀.₄₂ on GaN", "family": "amorphous insulators on GaN and silicon carbide", "design": {"channel": "GaN", "host": "Ta", "guest": "Si", "share": 0.4, "nitrogen": 0.2}, "what": "one periodic stack of amorphous Ta₀.₆Si₀.₄O₁.₆₇N₀.₄₂ and GaN(0001), with two interfaces", "formula": "Ga120Ta21H18N137O64Si14", "method": "Quenched from the melt with the learned potential PET-MAD, and partly relaxed in r²SCAN with the channel's inner planes held. The barriers use this stack's line-up, HSE06 edges for the channel, and dielectric-dependent PBE0 edges for the vibrating glass. The channel is two mirrored halves, whose backs are capped with hydrogen and face each other across a gap.", "check_against_measurements": {"summary": "Barriers for holes were compared with 18 photoemission values from three groups, mostly of simple oxides on GaN. A change of insulator within one group's values was 0.63 eV off, against 1.03 eV for predicting no change, but among the metal oxides alone it was hardly better than predicting no change. Barriers for electrons failed the same check (1.6 eV off, no better than no change), and oxynitrides, the interface's own dipole and the other properties are unchecked.", "properties": {"barrier for holes": {"bar": "missed, with an error in a change of 0.63 eV, where 0.5 was allowed and predicting no change gives 1.03", "least_change_taken_as_resolved": "0.65 eV"}}, "failed": {"barrier for electrons": "an error in a change of 1.63 eV, against a bar of 0.50 and 1.60 for predicting no change"}}, "caveats": ["The hybrid's gaps of these glasses can miss those of real films by about 2 eV either way. Silica's is 9.9 eV against a measured 8.9 (Afanas'ev and Stesmans, 2000), and MgO's barriers on GaN are 2.3 eV for holes and 0.1 for electrons, against a measured 1.2 and 2.8 (Supardan and colleagues, 2019)."], "caution": "Some of these results are doubtful; see the notes after them.", "against_photoemission": "This very pair wasn't compared. In the check's Ta₂O₅ on GaN, the insulator's conduction edge over the channel's valence edge is 0.78 eV above one group's measured value, and the barrier for holes is 0.44 eV above one group's measured value. Nitrogen moves the valence edge, and this design may miss by another amount.", "quench_ps": 13.8, "barriers_ev": {"electrons": 1.307, "holes": 0.456}, "r2scan_gap_at_one_k_point_ev": 1.991, "largest_force_left_ev_angstrom": 0.032, "structure_from_learned_potential": {"lattice_angstrom": [[9.567, 5.524, 0.0], [-9.567, 5.524, 0.0], [0.0, 0.0, 48.7]], "sites_fractional": [["Ga", 0.01, 0.5061, 0.5759], ["Ga", 0.1653, 0.8346, 0.5759], ["Ga", 0.0017, 0.0009, 0.5775], ["Ga", 0.1623, 0.3331, 0.5787], ["Ga", 0.337, 0.6664, 0.5787], ["Ga", 0.3322, 0.1682, 0.5742], ["Ga", 0.5006, 0.496, 0.5772], ["Ga", 0.6675, 0.8285, 0.5743], ["Ga", 0.4941, 0.9953, 0.5747], ["Ga", 0.67, 0.3311, 0.5732], ["Ga", 0.8368, 0.6641, 0.5741], ["Ga", 0.8252, 0.1575, 0.5757], ["N", 0.1762, 0.6744, 0.5627], ["N", 0.3293, 0.001, 0.5622], ["N", 0.1633, 0.1683, 0.5629], ["N", 0.3318, 0.4968, 0.5646], ["N", 0.5038, 0.8323, 0.5624], ["N", 0.5019, 0.3332, 0.5625], ["N", 0.6673, 0.6633, 0.5626], ["N", 0.8325, 0.9963, 0.5637], ["N", 0.6627, 0.1605, 0.562], ["N", 0.8402, 0.499, 0.5617], ["N", 0.9988, 0.835, 0.5627], ["N", 0.9936, 0.3275, 0.5642], ["Ga", 0.1688, 0.6683, 0.5229], ["Ga", 0.3323, 0.9999, 0.5224], ["Ga", 0.1656, 0.1673, 0.523], ["Ga", 0.3328, 0.4996, 0.5239], ["Ga", 0.4999, 0.8326, 0.5226], ["Ga", 0.4999, 0.3338, 0.5224], ["Ga", 0.6663, 0.6658, 0.5224], ["Ga", 0.8336, 0.9996, 0.5228], ["Ga", 0.6661, 0.1654, 0.5222], ["Ga", 0.8352, 0.5001, 0.5221], ["Ga", 0.0003, 0.8342, 0.5227], ["Ga", 0.9996, 0.3326, 0.5234], ["N", 0.0, 0.5, 0.5097], ["N", 0.1667, 0.8333, 0.5097], ["N", 0.0, 0.0, 0.5097], ["N", 0.1667, 0.3333, 0.5097], ["N", 0.3333, 0.6667, 0.5097], ["N", 0.3333, 0.1667, 0.5097], ["N", 0.5, 0.5, 0.5097], ["N", 0.6667, 0.8333, 0.5097], ["N", 0.5, 0.0, 0.5097], ["N", 0.6667, 0.3333, 0.5097], ["N", 0.8333, 0.6667, 0.5097], ["N", 0.8333, 0.1667, 0.5097], ["Ga", 0.0, 0.5, 0.4695], ["Ga", 0.1667, 0.8333, 0.4695], ["Ga", 0.0, 0.0, 0.4695], ["Ga", 0.1667, 0.3333, 0.4695], ["Ga", 0.3333, 0.6667, 0.4695], ["Ga", 0.3333, 0.1667, 0.4695], ["Ga", 0.5, 0.5, 0.4695], ["Ga", 0.6667, 0.8333, 0.4695], ["Ga", 0.5, 0.0, 0.4695], ["Ga", 0.6667, 0.3333, 0.4695], ["Ga", 0.8333, 0.6667, 0.4695], ["Ga", 0.8333, 0.1667, 0.4695], ["N", 0.1667, 0.6667, 0.4563], ["N", 0.3333, 1.0, 0.4563], ["N", 0.1667, 0.1667, 0.4563], ["N", 0.3333, 0.5, 0.4563], ["N", 0.5, 0.8333, 0.4563], ["N", 0.5, 0.3333, 0.4563], ["N", 0.6667, 0.6667, 0.4563], ["N", 0.8333, 1.0, 0.4563], ["N", 0.6667, 0.1667, 0.4563], ["N", 0.8333, 0.5, 0.4563], ["N", 0.0, 0.8333, 0.4563], ["N", 1.0, 0.3333, 0.4563], ["Ga", 0.1667, 0.6667, 0.4161], ["Ga", 0.3333, 1.0, 0.4161], ["Ga", 0.1667, 0.1667, 0.4161], ["Ga", 0.3333, 0.5, 0.4161], ["Ga", 0.5, 0.8333, 0.4161], ["Ga", 0.5, 0.3333, 0.4161], ["Ga", 0.6667, 0.6667, 0.4161], ["Ga", 0.8333, 1.0, 0.4161], ["Ga", 0.6667, 0.1667, 0.4161], ["Ga", 0.8333, 0.5, 0.4161], ["Ga", 0.0, 0.8333, 0.4161], ["Ga", 1.0, 0.3333, 0.4161], ["N", 0.0, 0.5, 0.403], ["N", 0.1667, 0.8333, 0.403], ["N", 0.0, 0.0, 0.403], ["N", 0.1667, 0.3333, 0.403], ["N", 0.3333, 0.6667, 0.403], ["N", 0.3333, 0.1667, 0.403], ["N", 0.5, 0.5, 0.403], ["N", 0.6667, 0.8333, 0.403], ["N", 0.5, 0.0, 0.403], ["N", 0.6667, 0.3333, 0.403], ["N", 0.8333, 0.6667, 0.403], ["N", 0.8333, 0.1667, 0.403], ["Ga", 0.0, 0.5, 0.3628], ["Ga", 0.1667, 0.8333, 0.3628], ["Ga", 0.0, 0.0, 0.3628], ["Ga", 0.1667, 0.3333, 0.3628], ["Ga", 0.3333, 0.6667, 0.3628], ["Ga", 0.3333, 0.1667, 0.3628], ["Ga", 0.5, 0.5, 0.3628], ["Ga", 0.6667, 0.8333, 0.3628], ["Ga", 0.5, 0.0, 0.3628], ["Ga", 0.6667, 0.3333, 0.3628], ["Ga", 0.8333, 0.6667, 0.3628], ["Ga", 0.8333, 0.1667, 0.3628], ["N", 0.1667, 0.6667, 0.3497], ["N", 0.3333, 1.0, 0.3497], ["N", 0.1667, 0.1667, 0.3497], ["N", 0.3333, 0.5, 0.3497], ["N", 0.5, 0.8333, 0.3497], ["N", 0.5, 0.3333, 0.3497], ["N", 0.6667, 0.6667, 0.3497], ["N", 0.8333, 1.0, 0.3497], ["N", 0.6667, 0.1667, 0.3497], ["N", 0.8333, 0.5, 0.3497], ["N", 0.0, 0.8333, 0.3497], ["N", 1.0, 0.3333, 0.3497], ["H", 0.3333, 1.0, 0.3287], ["H", 0.1667, 0.1667, 0.3287], ["H", 0.3333, 0.5, 0.3287], ["H", 0.5, 0.8333, 0.3287], ["H", 0.6667, 0.6667, 0.3287], ["H", 0.6667, 0.1667, 0.3287], ["H", 0.8333, 0.5, 0.3287], ["H", 0.0, 0.8333, 0.3287], ["H", 1.0, 0.3333, 0.3287], ["Ga", 0.0024, 0.504, 0.0008], ["Ga", 0.1716, 0.836, 0.0014], ["Ga", 0.0012, 0.0047, 0.998], ["Ga", 0.1655, 0.3347, 0.9981], ["Ga", 0.3338, 0.6668, 0.001], ["Ga", 0.3368, 0.1665, 0.0015], ["Ga", 0.5017, 0.4974, 0.9981], ["Ga", 0.6674, 0.8368, 0.9999], ["Ga", 0.5023, 0.0035, 0.0024], ["Ga", 0.6717, 0.3377, 0.0022], ["Ga", 0.836, 0.6746, 0.9992], ["Ga", 0.8348, 0.1699, 0.9995], ["N", 0.1689, 0.6681, 0.0143], ["N", 0.3362, 0.0027, 0.0148], ["N", 0.168, 0.1685, 0.0115], ["N", 0.3351, 0.4985, 0.0118], ["N", 0.5008, 0.8332, 0.0135], ["N", 0.5019, 0.335, 0.014], ["N", 0.6641, 0.6663, 0.0123], ["N", 0.8363, 0.0037, 0.013], ["N", 0.6705, 0.1698, 0.014], ["N", 0.8376, 0.5086, 0.0128], ["N", 0.0053, 0.8406, 0.0125], ["N", 0.0001, 0.3352, 0.0132], ["Ga", 0.167, 0.6668, 0.0538], ["Ga", 0.3336, 0.0003, 0.0542], ["Ga", 0.1661, 0.1666, 0.0526], ["Ga", 0.3338, 0.4992, 0.0526], ["Ga", 0.5004, 0.8328, 0.0535], ["Ga", 0.5002, 0.3341, 0.0536], ["Ga", 0.6659, 0.6661, 0.0526], ["Ga", 0.8341, 0.0007, 0.053], ["Ga", 0.6678, 0.1671, 0.0537], ["Ga", 0.8345, 0.502, 0.0532], ["Ga", 0.0007, 0.8348, 0.0528], ["Ga", 1.0, 0.3333, 0.053], ["N", 0.0, 0.5, 0.0665], ["N", 0.1667, 0.8333, 0.0665], ["N", 0.0, 0.0, 0.0665], ["N", 0.1667, 0.3333, 0.0665], ["N", 0.3333, 0.6667, 0.0665], ["N", 0.3333, 0.1667, 0.0665], ["N", 0.5, 0.5, 0.0665], ["N", 0.6667, 0.8333, 0.0665], ["N", 0.5, 0.0, 0.0665], ["N", 0.6667, 0.3333, 0.0665], ["N", 0.8333, 0.6667, 0.0665], ["N", 0.8333, 0.1667, 0.0665], ["Ga", 0.0, 0.5, 0.1067], ["Ga", 0.1667, 0.8333, 0.1067], ["Ga", 0.0, 0.0, 0.1067], ["Ga", 0.1667, 0.3333, 0.1067], ["Ga", 0.3333, 0.6667, 0.1067], ["Ga", 0.3333, 0.1667, 0.1067], ["Ga", 0.5, 0.5, 0.1067], ["Ga", 0.6667, 0.8333, 0.1067], ["Ga", 0.5, 0.0, 0.1067], ["Ga", 0.6667, 0.3333, 0.1067], ["Ga", 0.8333, 0.6667, 0.1067], ["Ga", 0.8333, 0.1667, 0.1067], ["N", 0.1667, 0.6667, 0.1198], ["N", 0.3333, 1.0, 0.1198], ["N", 0.1667, 0.1667, 0.1198], ["N", 0.3333, 0.5, 0.1198], ["N", 0.5, 0.8333, 0.1198], ["N", 0.5, 0.3333, 0.1198], ["N", 0.6667, 0.6667, 0.1198], ["N", 0.8333, 1.0, 0.1198], ["N", 0.6667, 0.1667, 0.1198], ["N", 0.8333, 0.5, 0.1198], ["N", 0.0, 0.8333, 0.1198], ["N", 1.0, 0.3333, 0.1198], ["Ga", 0.1667, 0.6667, 0.16], ["Ga", 0.3333, 1.0, 0.16], ["Ga", 0.1667, 0.1667, 0.16], ["Ga", 0.3333, 0.5, 0.16], ["Ga", 0.5, 0.8333, 0.16], ["Ga", 0.5, 0.3333, 0.16], ["Ga", 0.6667, 0.6667, 0.16], ["Ga", 0.8333, 1.0, 0.16], ["Ga", 0.6667, 0.1667, 0.16], ["Ga", 0.8333, 0.5, 0.16], ["Ga", 0.0, 0.8333, 0.16], ["Ga", 1.0, 0.3333, 0.16], ["N", 0.0, 0.5, 0.1731], ["N", 0.1667, 0.8333, 0.1731], ["N", 0.0, 0.0, 0.1731], ["N", 0.1667, 0.3333, 0.1731], ["N", 0.3333, 0.6667, 0.1731], ["N", 0.3333, 0.1667, 0.1731], ["N", 0.5, 0.5, 0.1731], ["N", 0.6667, 0.8333, 0.1731], ["N", 0.5, 0.0, 0.1731], ["N", 0.6667, 0.3333, 0.1731], ["N", 0.8333, 0.6667, 0.1731], ["N", 0.8333, 0.1667, 0.1731], ["Ga", 0.0, 0.5, 0.2133], ["Ga", 0.1667, 0.8333, 0.2133], ["Ga", 0.0, 0.0, 0.2133], ["Ga", 0.1667, 0.3333, 0.2133], ["Ga", 0.3333, 0.6667, 0.2133], ["Ga", 0.3333, 0.1667, 0.2133], ["Ga", 0.5, 0.5, 0.2133], ["Ga", 0.6667, 0.8333, 0.2133], ["Ga", 0.5, 0.0, 0.2133], ["Ga", 0.6667, 0.3333, 0.2133], ["Ga", 0.8333, 0.6667, 0.2133], ["Ga", 0.8333, 0.1667, 0.2133], ["N", 0.1667, 0.6667, 0.2265], ["N", 0.3333, 1.0, 0.2265], ["N", 0.1667, 0.1667, 0.2265], ["N", 0.3333, 0.5, 0.2265], ["N", 0.5, 0.8333, 0.2265], ["N", 0.5, 0.3333, 0.2265], ["N", 0.6667, 0.6667, 0.2265], ["N", 0.8333, 1.0, 0.2265], ["N", 0.6667, 0.1667, 0.2265], ["N", 0.8333, 0.5, 0.2265], ["N", 0.0, 0.8333, 0.2265], ["N", 1.0, 0.3333, 0.2265], ["H", 0.3333, 1.0, 0.2474], ["H", 0.1667, 0.1667, 0.2474], ["H", 0.3333, 0.5, 0.2474], ["H", 0.5, 0.8333, 0.2474], ["H", 0.6667, 0.6667, 0.2474], ["H", 0.6667, 0.1667, 0.2474], ["H", 0.8333, 0.5, 0.2474], ["H", 0.0, 0.8333, 0.2474], ["H", 1.0, 0.3333, 0.2474], ["O", 0.5802, 0.9145, 0.8336], ["Ta", 0.4335, 0.0987, 0.89], ["Si", 0.0835, 0.4321, 0.6339], ["Ta", 0.3472, 0.8346, 0.942], ["Ta", 0.6924, 0.4897, 0.6302], ["O", 0.3758, 0.7715, 0.8676], ["O", 0.4308, 0.2763, 0.905], ["O", 0.5035, 0.6303, 0.6608], ["O", 0.8183, 0.9952, 0.657], ["O", 0.6702, 0.3273, 0.7125], ["O", 0.2113, 0.68, 0.9165], ["O", 0.9145, 0.8101, 0.6525], ["O", 0.9987, 0.3365, 0.759], ["O", 0.5967, 0.1817, 0.9217], ["O", 0.329, 0.5012, 0.9185], ["Ta", 0.2402, 0.5825, 0.8405], ["O", 0.5515, 0.8903, 0.6512], ["N", 0.0768, 0.1815, 0.714], ["Ta", 0.0128, 0.2001, 0.932], ["O", 0.5989, 0.6806, 0.8288], ["O", 0.308, 0.1858, 0.6117], ["O", 0.9033, 0.935, 0.8702], ["O", 0.8742, 0.6457, 0.7336], ["Ta", 0.3256, 0.3879, 0.8927], ["Ta", 0.3668, 0.4856, 0.6831], ["O", 0.1751, 0.0253, 0.6617], ["O", 0.8301, 0.0512, 0.7514], ["N", 0.3039, 0.9908, 0.8619], ["N", 0.3541, 0.1803, 0.7206], ["Si", 0.5407, 0.8974, 0.8659], ["Si", 0.6972, 0.0321, 0.6498], ["O", 0.2472, 0.4483, 0.8637], ["O", 0.7754, 0.6595, 0.8614], ["Si", 0.7635, 0.2598, 0.6303], ["O", 0.6711, 0.3385, 0.9645], ["N", 0.9175, 0.3582, 0.6467], ["Ta", 0.6977, 0.4772, 0.7937], ["N", 0.1351, 0.3323, 0.9599], ["Si", 0.7946, 0.924, 0.8944], ["O", 0.5652, 0.4005, 0.7647], ["Ta", 0.5235, 0.3467, 0.7266], ["N", 0.6854, 0.3324, 0.6118], ["Si", 0.804, 0.0001, 0.7838], ["N", 0.3192, 0.9484, 0.9128], ["O", 0.8458, 0.7271, 0.9633], ["O", 0.7008, 0.8029, 0.619], ["Ta", 0.9343, 0.2092, 0.728], ["O", 0.4441, 0.9671, 0.6106], ["Ta", 0.1703, 0.1768, 0.6332], ["O", 0.0938, 0.5381, 0.6098], ["Ta", 0.1534, 0.5063, 0.9405], ["O", 0.3812, 0.6825, 0.8129], ["O", 0.7811, 0.1545, 0.7036], ["Ta", 0.0469, 0.7748, 0.7386], ["O", 0.5118, 0.9904, 0.9649], ["O", 0.5264, 0.8885, 0.9225], ["O", 0.0627, 0.8286, 0.7764], ["O", 0.0225, 0.364, 0.9161], ["Si", 0.6192, 0.5752, 0.849], ["O", 0.7592, 0.1195, 0.6149], ["O", 0.2938, 0.5669, 0.7067], ["O", 0.8062, 0.671, 0.792], ["Ta", 0.7951, 0.3196, 0.6851], ["Si", 0.4124, 0.8447, 0.6322], ["O", 0.0861, 0.9204, 0.7133], ["Si", 0.5528, 0.7846, 0.8145], ["O", 0.8397, 0.631, 0.6114], ["N", 0.4104, 0.7033, 0.6152], ["O", 0.3246, 0.6631, 0.9623], ["O", 0.6429, 0.8489, 0.8796], ["Ta", 0.1069, 0.8287, 0.6503], ["N", 0.9957, 0.0177, 0.6165], ["Ta", 0.128, 0.5759, 0.6949], ["O", 0.9136, 0.944, 0.7894], ["Ta", 0.1884, 0.1115, 0.7007], ["O", 0.5013, 0.4962, 0.872], ["O", 0.1886, 0.5096, 0.6603], ["N", 0.1414, 0.3247, 0.6189], ["O", 0.5667, 0.0482, 0.8762], ["O", 0.2877, 0.8284, 0.6521], ["Si", 0.8279, 0.8498, 0.9501], ["O", 0.8238, 0.1675, 0.961], ["O", 0.3676, 0.1658, 0.9636], ["O", 0.696, 0.8614, 0.9623], ["Si", 0.9453, 0.823, 0.7978], ["O", 0.8084, 0.8237, 0.9173], ["Si", 0.9242, 0.8055, 0.8608], ["O", 0.7324, 0.4493, 0.6649], ["O", 0.1542, 0.2205, 0.906], ["O", 0.129, 0.6491, 0.8535], ["N", 0.8228, 0.0696, 0.9121], ["O", 0.0315, 0.7914, 0.8813], ["Ta", 0.6681, 0.0646, 0.935], ["O", 0.124, 0.8294, 0.6132], ["O", 0.1061, 0.4499, 0.8168], ["N", 0.6716, 0.165, 0.6585], ["Ta", 0.2137, 0.8156, 0.8803], ["O", 0.6104, 0.452, 0.8283], ["N", 0.8086, 0.3992, 0.7947], ["Ta", 0.5132, 0.3042, 0.945], ["O", 0.9715, 0.0087, 0.9575], ["O", 0.5039, 0.4542, 0.9601], ["Si", 0.531, 0.6643, 0.628], ["O", 0.9866, 0.831, 0.8296], ["O", 0.2592, 0.2859, 0.6689], ["Si", 0.8593, 0.9013, 0.6364], ["O", 0.0487, 0.667, 0.673], ["N", 0.5374, 0.5201, 0.6163], ["O", 0.1569, 0.6991, 0.726], ["N", 0.4923, 0.4718, 0.706], ["O", 0.0302, 0.5216, 0.9634], ["N", 0.978, 0.4062, 0.7053], ["Ta", 0.9374, 0.3306, 0.7952], ["O", 0.646, 0.8594, 0.7874], ["O", 0.2223, 0.8482, 0.9654], ["N", 0.8444, 0.1433, 0.8025]]}, "structure_after_r2scan": {"lattice_angstrom": [[9.567, 5.524, 0.0], [-9.567, 5.524, 0.0], [0.0, 0.0, 48.7]], "sites_fractional": [["Ga", 0.0087, 0.5045, 0.576], ["Ga", 0.1643, 0.8333, 0.5761], ["Ga", 0.0001, 0.9996, 0.5776], ["Ga", 0.1607, 0.3319, 0.579], ["Ga", 0.3362, 0.6654, 0.5788], ["Ga", 0.3315, 0.1675, 0.5746], ["Ga", 0.4997, 0.4957, 0.5773], ["Ga", 0.6671, 0.8276, 0.575], ["Ga", 0.4929, 0.9937, 0.5751], ["Ga", 0.6688, 0.3301, 0.5735], ["Ga", 0.8358, 0.6628, 0.5745], ["Ga", 0.8237, 0.1562, 0.5757], ["N", 0.1751, 0.6731, 0.5628], ["N", 0.3285, 0.0003, 0.5624], ["N", 0.1627, 0.1675, 0.5631], ["N", 0.3308, 0.4959, 0.5646], ["N", 0.5034, 0.8315, 0.5626], ["N", 0.501, 0.3325, 0.5626], ["N", 0.6671, 0.6631, 0.5627], ["N", 0.8315, 0.9955, 0.5636], ["N", 0.6613, 0.1595, 0.5621], ["N", 0.8393, 0.4982, 0.5619], ["N", 0.9978, 0.8337, 0.5628], ["N", 0.9925, 0.3265, 0.5641], ["Ga", 0.1688, 0.6683, 0.523], ["Ga", 0.3322, 0.9999, 0.5226], ["Ga", 0.1656, 0.1673, 0.5232], ["Ga", 0.3326, 0.4995, 0.524], ["Ga", 0.5, 0.8326, 0.5229], ["Ga", 0.4997, 0.3337, 0.5226], ["Ga", 0.6664, 0.666, 0.5226], ["Ga", 0.8334, 0.9993, 0.5229], ["Ga", 0.6658, 0.1653, 0.5223], ["Ga", 0.8351, 0.5002, 0.5223], ["Ga", 0.0001, 0.834, 0.5229], ["Ga", 0.9995, 0.3325, 0.5235], ["N", 0.0, 0.5, 0.5097], ["N", 0.1667, 0.8333, 0.5097], ["N", 0.0, 0.0, 0.5097], ["N", 0.1667, 0.3333, 0.5097], ["N", 0.3333, 0.6667, 0.5097], ["N", 0.3333, 0.1667, 0.5097], ["N", 0.5, 0.5, 0.5097], ["N", 0.6667, 0.8333, 0.5097], ["N", 0.5, 0.0, 0.5097], ["N", 0.6667, 0.3333, 0.5097], ["N", 0.8333, 0.6667, 0.5097], ["N", 0.8333, 0.1667, 0.5097], ["Ga", 0.0, 0.5, 0.4695], ["Ga", 0.1667, 0.8333, 0.4695], ["Ga", 0.0, 0.0, 0.4695], ["Ga", 0.1667, 0.3333, 0.4695], ["Ga", 0.3333, 0.6667, 0.4695], ["Ga", 0.3333, 0.1667, 0.4695], ["Ga", 0.5, 0.5, 0.4695], ["Ga", 0.6667, 0.8333, 0.4695], ["Ga", 0.5, 0.0, 0.4695], ["Ga", 0.6667, 0.3333, 0.4695], ["Ga", 0.8333, 0.6667, 0.4695], ["Ga", 0.8333, 0.1667, 0.4695], ["N", 0.1667, 0.6667, 0.4563], ["N", 0.3333, 1.0, 0.4563], ["N", 0.1667, 0.1667, 0.4563], ["N", 0.3333, 0.5, 0.4563], ["N", 0.5, 0.8333, 0.4563], ["N", 0.5, 0.3333, 0.4563], ["N", 0.6667, 0.6667, 0.4563], ["N", 0.8333, 1.0, 0.4563], ["N", 0.6667, 0.1667, 0.4563], ["N", 0.8333, 0.5, 0.4563], ["N", 0.0, 0.8333, 0.4563], ["N", 1.0, 0.3333, 0.4563], ["Ga", 0.1667, 0.6667, 0.4161], ["Ga", 0.3333, 1.0, 0.4161], ["Ga", 0.1667, 0.1667, 0.4161], ["Ga", 0.3333, 0.5, 0.4161], ["Ga", 0.5, 0.8333, 0.4161], ["Ga", 0.5, 0.3333, 0.4161], ["Ga", 0.6667, 0.6667, 0.4161], ["Ga", 0.8333, 1.0, 0.4161], ["Ga", 0.6667, 0.1667, 0.4161], ["Ga", 0.8333, 0.5, 0.4161], ["Ga", 0.0, 0.8333, 0.4161], ["Ga", 1.0, 0.3333, 0.4161], ["N", 0.0, 0.5, 0.403], ["N", 0.1667, 0.8333, 0.403], ["N", 0.0, 0.0, 0.403], ["N", 0.1667, 0.3333, 0.403], ["N", 0.3333, 0.6667, 0.403], ["N", 0.3333, 0.1667, 0.403], ["N", 0.5, 0.5, 0.403], ["N", 0.6667, 0.8333, 0.403], ["N", 0.5, 0.0, 0.403], ["N", 0.6667, 0.3333, 0.403], ["N", 0.8333, 0.6667, 0.403], ["N", 0.8333, 0.1667, 0.403], ["Ga", 0.0, 0.5, 0.3628], ["Ga", 0.1667, 0.8333, 0.3628], ["Ga", 0.0, 0.0, 0.3628], ["Ga", 0.1667, 0.3333, 0.3628], ["Ga", 0.3333, 0.6667, 0.3628], ["Ga", 0.3333, 0.1667, 0.3628], ["Ga", 0.5, 0.5, 0.3628], ["Ga", 0.6667, 0.8333, 0.3628], ["Ga", 0.5, 0.0, 0.3628], ["Ga", 0.6667, 0.3333, 0.3628], ["Ga", 0.8333, 0.6667, 0.3628], ["Ga", 0.8333, 0.1667, 0.3628], ["N", 0.1667, 0.6667, 0.3497], ["N", 0.3333, 1.0, 0.3497], ["N", 0.1667, 0.1667, 0.3497], ["N", 0.3333, 0.5, 0.3497], ["N", 0.5, 0.8333, 0.3497], ["N", 0.5, 0.3333, 0.3497], ["N", 0.6667, 0.6667, 0.3497], ["N", 0.8333, 1.0, 0.3497], ["N", 0.6667, 0.1667, 0.3497], ["N", 0.8333, 0.5, 0.3497], ["N", 0.0, 0.8333, 0.3497], ["N", 1.0, 0.3333, 0.3497], ["H", 0.3333, 1.0, 0.3287], ["H", 0.1667, 0.1667, 0.3287], ["H", 0.3333, 0.5, 0.3287], ["H", 0.5, 0.8333, 0.3287], ["H", 0.6667, 0.6667, 0.3287], ["H", 0.6667, 0.1667, 0.3287], ["H", 0.8333, 0.5, 0.3287], ["H", 0.0, 0.8333, 0.3287], ["H", 1.0, 0.3333, 0.3287], ["Ga", 0.0017, 0.5035, 0.0009], ["Ga", 0.1712, 0.836, 0.0013], ["Ga", 0.0002, 0.0041, 0.9979], ["Ga", 0.1637, 0.3341, 0.9979], ["Ga", 0.3331, 0.6663, 0.0009], ["Ga", 0.3365, 0.1667, 0.0014], ["Ga", 0.5014, 0.4975, 0.9982], ["Ga", 0.6671, 0.8358, 0.0001], ["Ga", 0.5013, 0.0028, 0.0023], ["Ga", 0.6704, 0.3371, 0.002], ["Ga", 0.8356, 0.6742, 0.9993], ["Ga", 0.833, 0.1687, 0.9995], ["N", 0.1684, 0.6679, 0.0143], ["N", 0.336, 0.0028, 0.0148], ["N", 0.1673, 0.1682, 0.0114], ["N", 0.3343, 0.4981, 0.0117], ["N", 0.5003, 0.8328, 0.0135], ["N", 0.5013, 0.3349, 0.0141], ["N", 0.664, 0.6659, 0.0125], ["N", 0.8359, 0.0034, 0.0131], ["N", 0.6692, 0.1693, 0.0139], ["N", 0.8368, 0.5079, 0.0128], ["N", 0.0051, 0.8406, 0.0125], ["N", 0.9986, 0.3343, 0.0132], ["Ga", 0.167, 0.6668, 0.0537], ["Ga", 0.3336, 0.0004, 0.0541], ["Ga", 0.1659, 0.1666, 0.0525], ["Ga", 0.3336, 0.4991, 0.0524], ["Ga", 0.5002, 0.8328, 0.0534], ["Ga", 0.5001, 0.334, 0.0536], ["Ga", 0.6657, 0.666, 0.0527], ["Ga", 0.8341, 0.0007, 0.053], ["Ga", 0.6676, 0.1671, 0.0537], ["Ga", 0.8343, 0.5019, 0.0531], ["Ga", 0.0007, 0.8349, 0.0528], ["Ga", 0.9998, 0.3331, 0.053], ["N", 0.0, 0.5, 0.0665], ["N", 0.1667, 0.8333, 0.0665], ["N", 0.0, 0.0, 0.0665], ["N", 0.1667, 0.3333, 0.0665], ["N", 0.3333, 0.6667, 0.0665], ["N", 0.3333, 0.1667, 0.0665], ["N", 0.5, 0.5, 0.0665], ["N", 0.6667, 0.8333, 0.0665], ["N", 0.5, 0.0, 0.0665], ["N", 0.6667, 0.3333, 0.0665], ["N", 0.8333, 0.6667, 0.0665], ["N", 0.8333, 0.1667, 0.0665], ["Ga", 0.0, 0.5, 0.1067], ["Ga", 0.1667, 0.8333, 0.1067], ["Ga", 0.0, 0.0, 0.1067], ["Ga", 0.1667, 0.3333, 0.1067], ["Ga", 0.3333, 0.6667, 0.1067], ["Ga", 0.3333, 0.1667, 0.1067], ["Ga", 0.5, 0.5, 0.1067], ["Ga", 0.6667, 0.8333, 0.1067], ["Ga", 0.5, 0.0, 0.1067], ["Ga", 0.6667, 0.3333, 0.1067], ["Ga", 0.8333, 0.6667, 0.1067], ["Ga", 0.8333, 0.1667, 0.1067], ["N", 0.1667, 0.6667, 0.1198], ["N", 0.3333, 1.0, 0.1198], ["N", 0.1667, 0.1667, 0.1198], ["N", 0.3333, 0.5, 0.1198], ["N", 0.5, 0.8333, 0.1198], ["N", 0.5, 0.3333, 0.1198], ["N", 0.6667, 0.6667, 0.1198], ["N", 0.8333, 1.0, 0.1198], ["N", 0.6667, 0.1667, 0.1198], ["N", 0.8333, 0.5, 0.1198], ["N", 0.0, 0.8333, 0.1198], ["N", 1.0, 0.3333, 0.1198], ["Ga", 0.1667, 0.6667, 0.16], ["Ga", 0.3333, 1.0, 0.16], ["Ga", 0.1667, 0.1667, 0.16], ["Ga", 0.3333, 0.5, 0.16], ["Ga", 0.5, 0.8333, 0.16], ["Ga", 0.5, 0.3333, 0.16], ["Ga", 0.6667, 0.6667, 0.16], ["Ga", 0.8333, 1.0, 0.16], ["Ga", 0.6667, 0.1667, 0.16], ["Ga", 0.8333, 0.5, 0.16], ["Ga", 0.0, 0.8333, 0.16], ["Ga", 1.0, 0.3333, 0.16], ["N", 0.0, 0.5, 0.1731], ["N", 0.1667, 0.8333, 0.1731], ["N", 0.0, 0.0, 0.1731], ["N", 0.1667, 0.3333, 0.1731], ["N", 0.3333, 0.6667, 0.1731], ["N", 0.3333, 0.1667, 0.1731], ["N", 0.5, 0.5, 0.1731], ["N", 0.6667, 0.8333, 0.1731], ["N", 0.5, 0.0, 0.1731], ["N", 0.6667, 0.3333, 0.1731], ["N", 0.8333, 0.6667, 0.1731], ["N", 0.8333, 0.1667, 0.1731], ["Ga", 0.0, 0.5, 0.2133], ["Ga", 0.1667, 0.8333, 0.2133], ["Ga", 0.0, 0.0, 0.2133], ["Ga", 0.1667, 0.3333, 0.2133], ["Ga", 0.3333, 0.6667, 0.2133], ["Ga", 0.3333, 0.1667, 0.2133], ["Ga", 0.5, 0.5, 0.2133], ["Ga", 0.6667, 0.8333, 0.2133], ["Ga", 0.5, 0.0, 0.2133], ["Ga", 0.6667, 0.3333, 0.2133], ["Ga", 0.8333, 0.6667, 0.2133], ["Ga", 0.8333, 0.1667, 0.2133], ["N", 0.1667, 0.6667, 0.2265], ["N", 0.3333, 1.0, 0.2265], ["N", 0.1667, 0.1667, 0.2265], ["N", 0.3333, 0.5, 0.2265], ["N", 0.5, 0.8333, 0.2265], ["N", 0.5, 0.3333, 0.2265], ["N", 0.6667, 0.6667, 0.2265], ["N", 0.8333, 1.0, 0.2265], ["N", 0.6667, 0.1667, 0.2265], ["N", 0.8333, 0.5, 0.2265], ["N", 0.0, 0.8333, 0.2265], ["N", 1.0, 0.3333, 0.2265], ["H", 0.3333, 1.0, 0.2474], ["H", 0.1667, 0.1667, 0.2474], ["H", 0.3333, 0.5, 0.2474], ["H", 0.5, 0.8333, 0.2474], ["H", 0.6667, 0.6667, 0.2474], ["H", 0.6667, 0.1667, 0.2474], ["H", 0.8333, 0.5, 0.2474], ["H", 0.0, 0.8333, 0.2474], ["H", 1.0, 0.3333, 0.2474], ["O", 0.5732, 0.91, 0.8341], ["Ta", 0.4303, 0.0968, 0.8896], ["Si", 0.077, 0.4272, 0.6341], ["Ta", 0.3436, 0.832, 0.9417], ["Ta", 0.6878, 0.4866, 0.6305], ["O", 0.3705, 0.768, 0.8684], ["O", 0.426, 0.2733, 0.9051], ["O", 0.4998, 0.625, 0.6612], ["O", 0.8142, 0.9923, 0.6567], ["O", 0.655, 0.3149, 0.7123], ["O", 0.2062, 0.6756, 0.9168], ["O", 0.9079, 0.8056, 0.6527], ["O", 0.9857, 0.3308, 0.7594], ["O", 0.5918, 0.1807, 0.9218], ["O", 0.3257, 0.4968, 0.9189], ["Ta", 0.23, 0.5768, 0.8404], ["O", 0.548, 0.8863, 0.6513], ["N", 0.0707, 0.1815, 0.7149], ["Ta", 0.0103, 0.1968, 0.9315], ["O", 0.589, 0.6765, 0.8291], ["O", 0.308, 0.1853, 0.6121], ["O", 0.8995, 0.934, 0.8702], ["O", 0.8618, 0.638, 0.7344], ["Ta", 0.3227, 0.387, 0.8923], ["Ta", 0.357, 0.4802, 0.683], ["O", 0.1681, 0.0213, 0.662], ["O", 0.8199, 0.0438, 0.7513], ["N", 0.3028, 0.99, 0.8616], ["N", 0.3402, 0.1663, 0.7221], ["Si", 0.5356, 0.8919, 0.8664], ["Si", 0.6929, 0.029, 0.6491], ["O", 0.2418, 0.4469, 0.8642], ["O", 0.7717, 0.6596, 0.861], ["Si", 0.7588, 0.2564, 0.6305], ["O", 0.6681, 0.3361, 0.9645], ["N", 0.9119, 0.3523, 0.6469], ["Ta", 0.6856, 0.4674, 0.794], ["N", 0.1336, 0.3291, 0.9596], ["Si", 0.7904, 0.9196, 0.8944], ["O", 0.5525, 0.3894, 0.7648], ["Ta", 0.5092, 0.3348, 0.7271], ["N", 0.6805, 0.3297, 0.6121], ["Si", 0.7936, 0.9929, 0.7836], ["N", 0.3165, 0.9444, 0.9123], ["O", 0.8461, 0.7257, 0.9635], ["O", 0.6972, 0.801, 0.6189], ["Ta", 0.9248, 0.2038, 0.7286], ["O", 0.4403, 0.9631, 0.6108], ["Ta", 0.1678, 0.1736, 0.6333], ["O", 0.0869, 0.5337, 0.6101], ["Ta", 0.1499, 0.5038, 0.9402], ["O", 0.3715, 0.6794, 0.8131], ["O", 0.7738, 0.1499, 0.7037], ["Ta", 0.0346, 0.7694, 0.738], ["O", 0.5079, 0.9882, 0.9648], ["O", 0.5239, 0.8848, 0.9232], ["O", 0.0547, 0.8244, 0.7759], ["O", 0.0164, 0.3601, 0.9166], ["Si", 0.6145, 0.5732, 0.849], ["O", 0.7542, 0.1155, 0.6148], ["O", 0.2847, 0.5605, 0.7071], ["O", 0.8004, 0.6614, 0.7932], ["Ta", 0.7844, 0.3124, 0.6859], ["Si", 0.4078, 0.8411, 0.6325], ["O", 0.0708, 0.9161, 0.713], ["Si", 0.5429, 0.7803, 0.8146], ["O", 0.8351, 0.6279, 0.6118], ["N", 0.4049, 0.6993, 0.6157], ["O", 0.3209, 0.66, 0.9623], ["O", 0.6377, 0.8431, 0.8801], ["Ta", 0.1024, 0.8255, 0.6503], ["N", 0.9931, 0.0143, 0.6166], ["Ta", 0.1209, 0.5714, 0.6952], ["O", 0.9001, 0.9336, 0.7893], ["Ta", 0.179, 0.1075, 0.7011], ["O", 0.5006, 0.4982, 0.873], ["O", 0.1821, 0.5045, 0.6604], ["N", 0.1373, 0.3213, 0.619], ["O", 0.5641, 0.043, 0.8775], ["O", 0.2843, 0.8274, 0.6527], ["Si", 0.8262, 0.8469, 0.9501], ["O", 0.8167, 0.163, 0.9612], ["O", 0.3672, 0.1677, 0.9636], ["O", 0.6939, 0.8562, 0.9626], ["Si", 0.9372, 0.8161, 0.7974], ["O", 0.806, 0.8206, 0.9173], ["Si", 0.9208, 0.8051, 0.8603], ["O", 0.7252, 0.445, 0.6651], ["O", 0.1514, 0.2179, 0.9062], ["O", 0.122, 0.6456, 0.8539], ["N", 0.8185, 0.0649, 0.9124], ["O", 0.0288, 0.7922, 0.8809], ["Ta", 0.6644, 0.064, 0.9348], ["O", 0.1213, 0.8272, 0.6132], ["O", 0.0939, 0.4408, 0.8177], ["N", 0.6649, 0.1601, 0.6583], ["Ta", 0.2109, 0.8153, 0.8797], ["O", 0.6017, 0.4473, 0.8288], ["N", 0.7922, 0.3846, 0.7959], ["Ta", 0.5119, 0.3055, 0.9447], ["O", 0.9686, 0.0066, 0.9578], ["O", 0.5039, 0.4549, 0.9605], ["Si", 0.5252, 0.6597, 0.6285], ["O", 0.9844, 0.8325, 0.8292], ["O", 0.2475, 0.2778, 0.6693], ["Si", 0.8552, 0.8981, 0.6364], ["O", 0.0428, 0.6627, 0.6725], ["N", 0.5334, 0.5176, 0.6163], ["O", 0.1454, 0.6931, 0.726], ["N", 0.4753, 0.4593, 0.7064], ["O", 0.0282, 0.5193, 0.9635], ["N", 0.9676, 0.4031, 0.7056], ["Ta", 0.9268, 0.3225, 0.7959], ["O", 0.6343, 0.8547, 0.7873], ["O", 0.2206, 0.8468, 0.9654], ["N", 0.8368, 0.1356, 0.8028]]}, "definitions": "The barrier for holes is the channel's valence edge less the insulator's, and that for electrons is the insulator's conduction edge less the channel's. By our own rule, the glass's valence edge passes over one filled level for every 20 anions, which in oxides usually puts it 0.2 to 0.7 eV under the highest, and with nitrogen can put it further. Its conduction edge passes over up to as many empty levels that are spread over fewer than ten atoms.", "notes_on_the_results": {"known_limit": "Against 12 measured cases on GaN and SiC, ten of this method's conduction edges were within about 0.8 eV, as often high as low. MgO's was about 3 eV too low, and that of an oxide of Al and Ti 1.5 eV too high. So a change in the barrier for electrons between insulators was no better than predicting none. "}, "run_times": ["r²SCAN and HSE06 on the channel's crystal (4 atoms): 11 s on 16 vCPUs (Intel Xeon).", "melt, quench and vibrations of the glass with PET-MAD, 6 runs (108 atoms): 2,332 to 2,418 s each on 4 vCPUs (AMD EPYC).", "r²SCAN relaxation of the glass in the DFT code, 6 runs (108 atoms): 131 to 541 s each on 16 vCPUs (AMD EPYC).", "levels of the glass in the DFT code, once with HSE06 and twice with dielectric-dependent PBE0, 6 runs (108 atoms): 228 to 538 s each on 16 vCPUs (AMD EPYC, Intel Xeon).", "melt and quench of the insulator on the channel with PET-MAD, 10 runs (284 atoms): 704 to 1,969 s each on 16 vCPUs (AMD EPYC, Intel Xeon).", "r²SCAN relaxation of the stack in the DFT code, 10 runs (374 atoms): 364 to 1,286 s each on 16 vCPUs (AMD EPYC, Intel Xeon)."]}